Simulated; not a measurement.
{"formula": "PdSiTe4", "space_group": "C2/m", "property": "one free layer's structure and bands, and the energy to peel it off the crystal", "method": {"name": "r²SCAN+rVV10", "program": "dft", "known_error": "In our tests its exfoliation energies lay within the wide scatter of measurements for three crystals and 35% under the one measurement for a fourth, and of gapless layers only graphene has been compared, whose work function it put 0.3 eV too low."}, "notes": ["The layer's values leave out spin–orbit coupling.", "The shortest contact between the crystal's layers is Te–Te.", "The layer was relaxed with about 14 Å of vacuum between its images, keeping its symmetry, and wasn't tested for distortions or unstable vibrations. Its cell is converged to about 0.3% by its stress, with any steps made between relaxations in fixed cells.", "The space group and the ground state are the bulk crystal's, as are the sizes of the errors in the later notes, though their warnings about the method hold for the layer too."], "structure": {"free_layer": {"layer_group_in_its_standard_setting": "p2/m11", "cell": {"a": 3.851, "b": 6.628, "gamma": 90.0}, "columns": ["element", "x", "y", "height_Å"], "atoms": [["Pd", 0.0, 0.0, 0.0], ["Si", 0.5, 0.5, 0.0], ["Te", 0.0, 0.3323, -1.56], ["Te", 0.5, 0.8301, -1.477], ["Te", 0.5, 0.1699, 1.477], ["Te", 0.0, 0.6677, 1.56]], "relaxed_in": "r²SCAN+rVV10"}, "bulk_crystal": {"cell": {"a": 12.182, "b": 3.923, "c": 6.682, "beta": 100.34}, "sites": [["Pd", "2a", 0, 0, 0], ["Si", "2d", 0, 0.5, 0.5], ["Te", "4i", 0.1279, 0, 0.3733], ["Te", "4i", 0.378, 0, 0.1274]], "relaxed_in": "r²SCAN+rVV10", "starting_structure": "a calculated one from the Alexandria database"}}, "values": {"exfoliation_energy_meV_per_Å2": 26.9, "exfoliation_energy_meV_per_atom": 117, "layer_band_gap_eV": 0.0, "layer_work_function_eV": 4.94, "layer_magnetic_order": "none", "layer_thickness_between_outermost_nuclei_Å": 3.12, "layer_strain_when_freed_percent": {"least": -1.8, "greatest": -0.8}, "layer_spacing_in_the_crystal_Å": 5.99, "shortest_contact_between_layers_Å": 3.71}, "ground_state": {"method": "r²SCAN+rVV10", "program": "dft", "energy_above_hull_meV_per_atom": 34, "magnetic_order": "none"}, "notes_on_the_results": {"notes": ["The layer's bands touch or nearly do, so in this method any gap is under 0.05 eV."]}, "run_times": {"this_property": ["r²SCAN+rVV10 single point, 11 runs (6 atoms): from 14 s (126 k-points, spin-polarised, cell with vacuum) to 49 s (1,386 k-points) on 16 vCPUs, summing to 4.8 min.", "r²SCAN+rVV10 single point, 2 runs (6 atoms, cell with vacuum): 23 s (126 k-points) and 23 s (135 k-points) on 4 vCPUs (AMD EPYC).", "r²SCAN+rVV10 relaxation in a fixed cell, 4 runs (6 atoms, 126 k-points, cell with vacuum): from 9 s (4 steps) to 13 s (6 steps) on 16 vCPUs (AMD EPYC), summing to 48 s.", "r²SCAN+rVV10 single point with band energies, 4 runs (6 atoms, 135 k-points, cell with vacuum): from 10 s (bands at 9 k-points) to 13 s (bands at 163 k-points) on 16 vCPUs (AMD EPYC), summing to 47 s.", "Together these used 1.7 vCPU-hours."]}}